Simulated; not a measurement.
{"formula": "AgCdRhCl6", "space_group": "P-31c", "property": "effective masses", "method": {"name": "r²SCAN without spin–orbit coupling or phonons, as the bare bands' conductivity masses, averaged over each edge's carriers at 300 K", "program": "The DFT code and BoltzTraP2 26.3.1", "known_error": "We have no test on the edges of a gap that may lie between d levels, whose masses depend strongly on the functional."}, "notes": ["A carrier's mass is the harmonic mean over directions.", "The distance to the next band is the least at one k-point, among the states within 0.1 eV of the edge.", "Spin–orbit coupling splits a degenerate valence top, and can make the holes' density-of-states mass lighter.", "Coordinates of k are in the reciprocal axes of the conventional cell.", "The remaining notes are on the crystal's structure and ground state.", "r²SCAN puts Cu's and Ag's filled d levels too high, so such a compound's gap is typically 1 to 2 eV too narrow, and can close."], "structure": {"cell": {"a": 6.427, "c": 11.629}, "sites": [["Ag", "2b", 0, 0, 0], ["Cd", "2c", "1/3", "2/3", 0.25], ["Rh", "2d", "2/3", "1/3", 0.25], ["Cl", "12i", 0.0326, 0.3704, 0.6321]], "relaxed_in": "r²SCAN", "starting_structure": "a calculated one from the Alexandria database"}, "values": {"electron_mass_mₑ": 2.4, "electron_masses_by_direction_mₑ": {"in the ab plane": 3.6, "along c": 1.4}, "electron_density_of_states_mass_mₑ": 6.7, "effective_density_of_conduction_states_at_300_K_per_cm3": 4.3e+20, "conduction_bottom_at": "near k = (0.45, −0.21, 0.37)", "distance_to_the_next_conduction_band_eV": 0.0, "hole_mass_mₑ": 2.3, "hole_masses_by_direction_mₑ": {"in the ab plane": 2.8, "along c": 1.7}, "hole_density_of_states_mass_mₑ": 4.0, "effective_density_of_valence_states_at_300_K_per_cm3": 2e+20, "valence_top_at": "Γ", "distance_to_the_next_valence_band_eV": 0.0}, "ground_state": {"method": "r²SCAN", "program": "dft", "energy_above_hull_meV_per_atom": 13, "magnetic_order": "none"}, "notes_on_the_results": {"notes": ["Two bands meet at the valence top, to within 5 meV."]}, "run_times": {"this_property": ["r²SCAN single point with band energies, 5 runs (18 atoms, 32 k-points): from 9 s (bands at 180 k-points) to 53 s (bands at 320 k-points) on 16 vCPUs, summing to 2.5 min.", "r²SCAN single point with band energies (18 atoms, 32 k-points, bands at 1 k-point): 13 s on 4 vCPUs (Intel Xeon).", "BoltzTraP2, band interpolation and Boltzmann transport (18 atoms, 10 bands, 419 irreducible k-points): 7 s on 4 vCPUs (AMD EPYC).", "Together these used 42 vCPU-minutes."]}}